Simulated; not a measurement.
{"formula": "Tl2CaGeCl6", "space_group": "R-3", "property": "spin–orbit splittings at the band edges", "method": {"name": "r²SCAN with spin–orbit coupling", "program": "dft", "known_error": "In our tests on 11 semiconductors with no atom heavier than tellurium, r²SCAN's split-off energies were typically 5% under the measured ones (in Carrier and Wei, arXiv:cond-mat/0403409), while its gaps are usually too narrow, and its spin splittings have had only one test against measurement (Sakano et al., arXiv:1205.3005)."}, "notes": ["The bands, and so the gap, were made self-consistent with spin–orbit coupling, with no atom moved.", "The crystal has an inversion, which with time reversal keeps every level twofold, so no band's spins are split.", "Coordinates of k are in the reciprocal axes of the conventional cell.", "The remaining notes are on the crystal's structure and ground state.", "Without spin–orbit coupling, the gap in r²SCAN+rVV10 of a halide of Tl or Pb is typically about 10% too narrow.", "With spin–orbit coupling a gap in r²SCAN+rVV10 is usually too narrow, so it needn't be nearer the real one than the gap without."], "caution": "The crystal's structure or ground state is in some doubt; see the notes after the results.", "structure": {"cell": {"a": 7.47, "c": 17.494}, "sites": [["Tl", "6c", 0, 0, 0.2605], ["Ca", "3a", 0, 0, 0], ["Ge", "3b", 0, 0, 0.5], ["Cl", "18f", 0.007, 0.4267, 0.2507]], "relaxed_in": "r²SCAN+rVV10", "starting_structure": "a calculated one from the Alexandria database"}, "values": {"r²SCAN_gap_without_the_coupling_eV": 3.8, "r²SCAN_gap_with_the_coupling_eV": 3.59, "valence_top_at": "zone-boundary point k = (0, 0, 1.5)", "conduction_bottom_at": "zone-boundary point k = (0, 0, 1.5)", "valence_spin_splitting_meV": 0, "valence_spin_splitting_coefficient_α_eV_Å": 0, "conduction_spin_splitting_meV": 0, "conduction_spin_splitting_coefficient_α_eV_Å": 0}, "ground_state": {"method": "r²SCAN+rVV10", "program": "dft", "energy_above_hull_meV_per_atom": 53, "magnetic_order": "none"}, "notes_on_the_results": {"notes": ["Without the coupling, neither edge is a threefold level that lies clear of the other bands, so no split-off energy is given.", "The remaining notes are on the crystal's structure and ground state.", "The crystal's relaxation moved far from the starting structure.", "The crystal's relaxation began in space group R3 with 10 atoms in the primitive cell, and ended within 0.03 Å of the higher symmetry of space group R-3."]}, "run_times": {"this_property": ["r²SCAN single point, 2 runs (10 atoms): 12 s (50 k-points) and 24 s (5×5×5 k-mesh) on 4 vCPUs (Intel Xeon).", "r²SCAN single point with band energies, 2 runs (10 atoms, 50 k-points): 9 s (bands at 3 k-points) and 21 s (bands at 41 k-points) on 4 vCPUs (Intel Xeon).", "r²SCAN+SOC single point with band energies (10 atoms, 50 k-points, with a search for the band edges over many further k-points): 22 s on 16 vCPUs (Intel Xeon).", "Together these used 10 vCPU-minutes."]}}